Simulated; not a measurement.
{"material": "amorphous B₅₂H₂₇N₁₅C₆ at 1.741 g/cm³", "family": "covalent amorphous films", "design": {"base": "B", "second": "H", "second_percent": 27, "third": "N", "third_percent": 15, "fourth": "C", "fourth_percent": 6, "packing": 70}, "nominal_atomic_percent": {"B": 52.0, "C": 6.0, "H": 27.0, "N": 15.0}, "method": "One cell of this glass, which learned potentials quenched from the melt and DFT then relaxed. One cell's values scatter about the glass's. Springs hindered gas molecules from forming while it was hot, and where there is Si they also hinder any O from bonding to C or H. The density is an input. So fast a quench leaves far more dangling bonds than a real film has, and the composition may really crystallise or unmix. VASP then calculated the cells in r²SCAN+rVV10 at one k-point, without spin. A cell counts as relaxed if no force is over 0.15 eV/Å. A learned potential proposes how the ions follow a strain or a field, and directions in which it slides are pinned. That can leave one cell's modulus a fifth too high. The moduli are Voigt's averages, an upper bound. Neighbours are counted within 0.4 Å of the sum of their covalent radii but not across four-membered rings, and their means are over the atoms other than hydrogen. The mean bond length averages each kind of bond's median, and leaves out bonds to hydrogen. The formation energy is from the elements' crystals and molecules, whose runs had their own cutoff and k-meshes, with no correction. The electrons' responses are plain r²SCAN's. The spectrum is of independent electrons on a finer mesh, with the empty bands raised by HSE06's shift. The index is at 633 nm, from ε∞ in a finite field, with that spectrum's dispersion. A defect's absorption can pull a cell's index below √ε∞.", "check_against_measurements": {"summary": "Against measurements on deposited films, at their measured densities, this method's mean error, and its root-mean-square error in a change, were: Young's modulus 15% high and 31% (9 cases, and 4 with no value); index 31% high and 76% (10 cases, and 7 with no value); dielectric constant κ 4% low and 23% (13 cases, and 1 with no value). Over amorphous materials of all sorts, they were 1% high and 2% for 50 bond lengths, and 1% high and 13% for 53 coordination numbers. The index did no better than predicting no change. No formation energy or thermal conductivity was compared.", "properties": {"Young's modulus": {"bar": "missed, with an error in a change of 31%, against a bar of 22% and 143% for predicting no change", "least_change_taken_as_resolved": "37%"}, "dielectric constant κ": {"bar": "missed, with an error in a change of 23%, against a bar of 15% and 40% for predicting no change", "least_change_taken_as_resolved": "27%"}, "mean bond length": {"bar": "missed, with an error in a change of 2.7% among films, against a bar of 2% and 22% for predicting no change", "least_change_taken_as_resolved": "4%"}, "mean coordination number": {"bar": "missed, with an error in a change of 13% (15% among films), against a bar of 10% and 69% for predicting no change", "least_change_taken_as_resolved": "17%"}}, "failed": {"refractive index": "an error in a change of 76%, against a bar of 3.5% and 18% for predicting no change"}}, "atoms_in_the_cell": {"B": 65, "C": 8, "H": 33, "N": 18}, "density_g_per_cm3": 1.741, "youngs_modulus_gpa": 114.351, "mean_coordination": 4.429, "mean_bond_length_angstrom": 1.661, "formation_energy_ev_per_atom": -0.241, "pressure_gpa": 1.908, "bulk_modulus_gpa": 74.284, "shear_modulus_gpa": 45.982, "failures": [], "structure_from_the_learned_potential": {"cubic_cell_side_angstrom": 10.112, "positions_angstrom": {"B": [[5.932, 5.572, 1.364], [1.364, 7.348, 2.117], [4.054, 0.17, 8.449], [8.6, 9.261, 9.932], [2.719, 2.062, 1.914], [4.263, 8.509, 8.545], [1.475, 6.956, 3.94], [3.555, 7.813, 7.068], [8.021, 6.632, 0.852], [2.319, 0.518, 8.582], [2.1, 4.969, 9.736], [8.364, 4.054, 7.523], [2.619, 6.219, 2.769], [1.814, 8.206, 7.125], [1.614, 8.44, 4.715], [8.308, 9.015, 1.491], [0.33, 0.39, 8.137], [9.842, 8.98, 8.702], [3.03, 9.33, 4.351], [6.793, 7.125, 3.069], [1.023, 1.788, 1.867], [2.676, 7.772, 8.624], [2.753, 9.978, 0.907], [1.676, 9.963, 7.023], [1.946, 5.277, 4.17], [2.151, 4.506, 2.556], [8.926, 8.181, 2.93], [1.805, 5.629, 1.233], [7.069, 4.899, 9.46], [0.159, 0.375, 6.44], [0.559, 4.449, 1.842], [2.963, 9.154, 6.068], [5.78, 4.706, 3.516], [8.984, 7.605, 9.315], [0.791, 3.94, 7.386], [0.076, 7.826, 7.314], [0.901, 0.407, 0.874], [4.999, 3.432, 5.683], [8.93, 2.615, 1.108], [9.546, 5.185, 9.394], [0.662, 4.259, 3.546], [1.481, 9.057, 8.575], [3.386, 4.166, 7.646], [4.597, 4.583, 9.71], [1.477, 9.149, 1.726], [9.674, 5.348, 2.86], [0.164, 6.216, 1.453], [1.764, 9.558, 3.332], [7.272, 1.072, 0.218], [0.56, 8.879, 5.978], [3.197, 0.59, 6.963], [5.856, 3.684, 7.735], [0.752, 3.055, 9.831], [0.305, 0.201, 2.486], [4.434, 9.362, 6.996], [6.555, 2.708, 1.951], [1.102, 1.441, 9.42], [3.001, 9.281, 9.496], [4.983, 0.727, 1.144], [10.028, 6.958, 3.132], [4.424, 3.864, 1.958], [9.329, 5.297, 5.72], [9.696, 0.628, 9.815], [9.254, 9.233, 6.969], [0.212, 5.747, 4.396]], "C": [[8.98, 9.719, 2.741], [2.19, 4.684, 6.739], [9.417, 6.438, 0.161], [5.314, 4.787, 4.974], [5.442, 2.012, 5.158], [2.383, 4.429, 5.369], [9.97, 1.505, 5.44], [7.715, 7.689, 1.956]], "H": [[9.449, 2.349, 5.876], [5.198, 7.98, 9.071], [6.68, 7.63, 4.15], [6.362, 2.044, 4.573], [6.42, 9.351, 9.513], [3.747, 6.567, 2.798], [2.735, 3.423, 5.112], [8.189, 5.654, 5.593], [9.375, 1.141, 4.608], [0.359, 3.216, 3.967], [6.044, 5.31, 5.605], [4.02, 8.988, 3.782], [5.204, 9.681, 0.938], [5.543, 1.286, 5.957], [8.027, 7.336, 8.644], [0.95, 2.756, 7.425], [7.168, 2.985, 6.19], [8.251, 0.171, 3.329], [2.66, 0.398, 3.875], [9.844, 6.697, 7.23], [3.296, 1.602, 6.379], [2.362, 6.766, 9.181], [3.991, 6.846, 6.546], [4.708, 1.6, 4.461], [4.479, 5.494, 5.014], [0.78, 1.908, 5.033], [2.002, 5.746, 6.905], [8.083, 9.173, 6.733], [7.28, 0.099, 8.418], [5.496, 9.426, 6.466], [4.83, 0.944, 8.917], [8.189, 3.894, 2.569], [0.539, 1.447, 3.046]], "N": [[3.102, 3.392, 2.223], [7.941, 3.096, 1.986], [6.181, 5.85, 2.761], [4.737, 4.891, 0.994], [8.346, 4.616, 8.846], [3.312, 4.481, 9.071], [7.144, 3.422, 7.098], [3.594, 1.006, 1.403], [8.597, 1.604, 0.162], [9.58, 4.349, 6.744], [4.567, 3.567, 7.084], [5.841, 4.33, 8.998], [0.253, 3.103, 1.149], [5.6, 3.442, 2.727], [6.201, 1.575, 1.068], [6.965, 5.791, 0.44], [7.236, 9.954, 9.409], [0.755, 4.392, 9.091]]}}, "structure_relaxed_by_dft": {"cubic_cell_side_angstrom": 10.112, "positions_angstrom": {"B": [[5.984, 5.616, 1.323], [1.425, 7.366, 2.077], [4.036, 0.264, 8.385], [8.621, 9.342, 9.822], [2.768, 2.122, 1.974], [4.321, 8.609, 8.527], [1.526, 6.966, 3.903], [3.615, 7.841, 7.077], [8.055, 6.685, 0.783], [2.307, 0.55, 8.566], [2.133, 4.955, 9.687], [8.389, 4.078, 7.47], [2.662, 6.229, 2.735], [1.89, 8.168, 7.159], [1.585, 8.46, 4.64], [8.328, 9.108, 1.411], [0.594, 0.378, 8.296], [9.742, 9.135, 8.482], [3.053, 9.299, 4.302], [6.872, 7.201, 3.034], [1.093, 1.835, 1.896], [2.753, 7.816, 8.662], [2.81, 10.08, 0.901], [1.617, 9.905, 6.998], [1.996, 5.305, 4.131], [2.211, 4.539, 2.515], [8.946, 8.224, 2.87], [1.833, 5.636, 1.18], [7.106, 4.934, 9.404], [9.941, 10.098, 6.782], [0.622, 4.473, 1.792], [2.943, 9.138, 6.036], [5.847, 4.819, 3.506], [8.898, 7.703, 9.264], [0.807, 3.893, 7.352], [0.34, 7.436, 7.136], [0.957, 0.452, 0.906], [5.035, 3.475, 5.635], [8.976, 2.66, 1.15], [9.579, 5.217, 9.322], [0.727, 4.272, 3.523], [1.541, 9.051, 8.584], [3.416, 4.139, 7.606], [4.633, 4.62, 9.665], [1.54, 9.172, 1.739], [9.795, 5.411, 2.81], [0.204, 6.274, 1.359], [1.782, 9.64, 3.332], [7.297, 1.16, 0.239], [0.585, 8.697, 5.969], [3.145, 0.595, 6.874], [5.875, 3.735, 7.681], [0.752, 3.052, 9.803], [0.328, 0.278, 2.51], [4.428, 9.427, 6.948], [6.608, 2.787, 1.991], [1.121, 1.457, 9.493], [3.053, 9.339, 9.508], [5.034, 0.819, 1.154], [10.052, 7.026, 3.09], [4.477, 3.938, 1.922], [9.356, 5.208, 5.621], [9.684, 0.662, 9.864], [9.211, 8.503, 6.882], [0.258, 5.77, 4.369]], "C": [[8.991, 9.785, 2.689], [2.226, 4.661, 6.694], [9.466, 6.506, 0.065], [5.354, 4.853, 4.958], [5.453, 2.061, 5.093], [2.443, 4.452, 5.33], [9.059, 1.101, 6.097], [7.758, 7.763, 1.877]], "H": [[8.541, 1.685, 6.857], [5.288, 8.111, 9.026], [6.805, 7.652, 4.146], [6.386, 2.086, 4.521], [6.407, 9.462, 9.528], [3.792, 6.579, 2.788], [2.853, 3.466, 5.055], [8.187, 5.476, 5.453], [8.304, 0.665, 5.438], [0.413, 3.224, 3.983], [5.982, 5.448, 5.634], [4.098, 9.023, 3.791], [5.258, 9.787, 0.878], [5.548, 1.339, 5.903], [7.945, 7.383, 8.604], [0.997, 2.709, 7.341], [7.186, 3.066, 6.119], [8.238, 0.154, 3.325], [2.677, 0.411, 3.829], [0.238, 6.32, 7.457], [3.222, 1.616, 6.29], [2.51, 6.807, 9.235], [4.089, 6.864, 6.598], [4.711, 1.664, 4.389], [4.46, 5.5, 4.898], [9.662, 1.811, 5.522], [1.993, 5.71, 6.891], [8.089, 8.35, 6.523], [7.202, 0.251, 8.417], [5.48, 9.512, 6.4], [4.781, 1.085, 8.826], [8.272, 3.822, 2.756], [0.627, 1.498, 3.113]], "N": [[3.179, 3.447, 2.222], [8.021, 3.098, 2.091], [6.198, 5.965, 2.723], [4.773, 4.953, 0.94], [8.382, 4.639, 8.794], [3.337, 4.467, 9.033], [7.152, 3.5, 7.03], [3.648, 1.062, 1.447], [8.623, 1.677, 0.184], [9.611, 4.285, 6.68], [4.593, 3.573, 7.036], [5.871, 4.387, 8.943], [0.294, 3.139, 1.134], [5.658, 3.563, 2.708], [6.242, 1.664, 1.092], [7.025, 5.811, 0.406], [7.22, 10.066, 9.397], [0.782, 4.38, 9.028]]}}, "run_times": ["melt and quenches on learned NEPs in LAMMPS, and an anneal on PET-MAD-S 1.6, 6 runs (121 to 124 atoms): 5,543 to 7,809 s each on 4 vCPUs (AMD EPYC).", "r²SCAN+rVV10 relaxation in VASP, 5 runs (121 to 124 atoms): 661 to 3,288 s each on 16 vCPUs (AMD EPYC, Intel Xeon).", "r²SCAN response to a field in VASP, 3 runs (121 to 124 atoms): 1,324 to 2,526 s each on 16 vCPUs (AMD EPYC).", "r²SCAN+rVV10 force constants in VASP, 2 runs (121 to 124 atoms): 498 to 904 s each on 16 vCPUs (AMD EPYC, Intel Xeon).", "r²SCAN+rVV10 elastic constants in VASP, 4 runs (121 to 124 atoms): 1,012 to 2,033 s each on 16 vCPUs (AMD EPYC).", "HSE06 levels in VASP, 3 runs (121 to 124 atoms): 68 to 90 s each on 16 vCPUs (AMD EPYC, Intel Xeon).", "r²SCAN optical spectrum in VASP, 3 runs (121 to 124 atoms): 273 to 725 s each on 16 vCPUs (Intel Xeon).", "r²SCAN+rVV10 force constants in VASP, with no result: 485 s on 16 vCPUs (AMD EPYC).", "r²SCAN+rVV10 elastic constants in VASP, with no result: 399 s on 16 vCPUs (AMD EPYC)."]}